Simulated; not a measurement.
{"property": "binding energies and charge levels of a defect pair", "host": "4H-SiC", "formula": "SiC", "space_group": "P6_3mc", "defect": "B on a site of C next to an interstitial F", "symbol": "B_C–F_i", "method": "The defects' values and the gaps are calculated by DFT, and not measured. The main ones are the hybrid HSE06's, with r²SCAN's beside them where those were obtained. The program is the DFT code, a plane-wave PAW code, at 420 eV, with one mean-value k-point in each supercell. In every functional the cell is held at r²SCAN's lattice, and the host's sites and the distances between them are r²SCAN's. At each charge r²SCAN relaxed many starts in the small cell (sites, bonds made or broken, spins and random moves), and the best of those in the main cell. HSE06 then relaxed the best few at the charges that might be stable, with further starts where a carrier might settle on one atom. In the main cell the lowest states' energies add r²SCAN's change from that k-point to a 2×2×2 mesh. Charged cells have Kumagai and Oba's correction (Phys. Rev. B 89, 195205), by our own code, with the static permittivity. Band edges are the perfect crystal's in the same functional, a hybrid's from a coarse mesh plus r²SCAN's change to a fine one, and they aren't shifted to the measured gap. As a check of the size, r²SCAN's lowest structures were relaxed again in the large cell. There is no spin–orbit coupling, dispersion term or vibrational energy. Each run's spin is collinear and fixed. Open shells with no net spin were tried only on dangling bonds in a covalent crystal, or where some moments had turned over by themselves. Holes on separate anions were mostly tried only with parallel spins, so their net spin is undecided.", "known_error": "Against 60 measured levels of pairs, most of them in Si and none a deep one in an oxide, this method's HSE06 missed by 0.09 eV on average and by at most 0.42, so close levels or spins may be in the wrong order, and 14 of the 60 came out metastable or at or beyond a band's edge. Against 18 measured binding energies HSE06 missed by 0.21 eV on average and by at most 0.74, nearly always binding too strongly. Other functionals' values weren't checked against measurements. Levels in wide-gap oxides and nitrides are probably less sure, since they move with the share of exact exchange. The large cell moved about 95% of r²SCAN's levels and bindings by 0.09 eV or less, though it tends to move a layered host's further. Searching 61 defects again, with three times the random moves, found a lower state in HSE06 for 5 of them, by 0.2 to 0.5 eV, and at 7 of 183 stable charges.", "definitions": "The two parts are nearest neighbours of their kinds of site, and an interstitial lies beside its partner or on an atom beside it. A binding energy is the separate parts' energy less the pair's, so it's positive where they attract. At a fixed charge the parts share it in the cheapest way that their counted states allow, which may leave a hole (h⁺) or an electron (e⁻) to the crystal. At a given Fermi level each has its own stable charge, and electrons come and go at that level. A neutral defect is the lowest of its neutral state and its charged ones with their carriers given to the crystal, at the band's edge or self-trapped. Each charge has the lowest sites, shape and spin that were found for it, so a level may join states on unlike sites. Levels are thermodynamic. Stable charges, structures and unlabelled values are HSE06's. A level at or just beyond an edge is of a localised state, and may lie inside the real gap, above all where HSE06's is too narrow. Another functional's values are for the same charges, from its own valence band, and may lie outside its own gap. They're left out where no such state was obtained in it, or its lowest isn't counted. A state isn't counted if a carrier has over 30% of its weight spread on the far half of the atoms, so shallow, hydrogen-like levels are missing, and such a donor or acceptor shows as charged across the gap. Nor is one in which the host breaks down at an extreme charge, by joining its anions with more holes than the parts bring or by further atoms leaving their sites, though most that have a milder charge's shape do count, as do most pairs with v_O at +2. Such states weren't searched in full. A state's energy is its cell's less the perfect cell's, with its electrons exchanged at the valence band's top and no reservoir for its atoms. Its nearest atoms are in Å from its middle. An atom's moment is the spin in its share of the cell, which can be a neighbour's dangling bond's. A small v is a vacancy.", "notes_with_values_in_HSE06_unless_they_name_another_method": ["Some of these results are doubtful; see the notes after them."], "band_gap_eV": {"HSE06": 3.14, "r2SCAN": 2.6}, "binding_energies": {"at_fixed_charge": [{"reaction": "B_C(+1) + F_i(+1) + 2 h⁺ → B_C–F_i(+4)", "binding_eV": {"HSE06": 2.77}}, {"reaction": "B_C(+1) + F_i(+1) → B_C–F_i(+2)", "binding_eV": {"HSE06": 2.18, "r2SCAN": 1.85, "r2SCAN_in_the_large_cell": 1.86}}, {"reaction": "B_C(0) + F_i(+1) → B_C–F_i(+1)", "binding_eV": {"HSE06": 1.91, "r2SCAN": 1.86, "r2SCAN_in_the_large_cell": 1.88}}, {"reaction": "B_C(-1) + F_i(+1) → B_C–F_i(0)", "binding_eV": {"HSE06": 1.99, "r2SCAN": 1.98, "r2SCAN_in_the_large_cell": 1.98}}, {"reaction": "B_C(-1) + F_i(-1) → B_C–F_i(-2)", "binding_eV": {"HSE06": -0.51, "r2SCAN": -0.5, "r2SCAN_in_the_large_cell": -0.48}}], "by_fermi_level_in_HSE06": [{"fermi_level": "the valence band's top", "reaction": "B_C(+1) + F_i(+1) → B_C–F_i(+4) + 2 e⁻", "binding_eV": {"HSE06": 2.77}}, {"fermi_level": "mid-gap", "reaction": "B_C(-1) + F_i(-1) → B_C–F_i(0) + 2 e⁻", "binding_eV": {"HSE06": 0.73}}, {"fermi_level": "the conduction band's bottom", "reaction": "B_C(-1) + F_i(-1) → B_C–F_i(-2)", "binding_eV": {"HSE06": -0.51}}], "between_neutral_defects_in_HSE06": {"binding_eV": {"HSE06": 3.27}, "with_their_carriers_in_the_crystal": ["F_i(-1)"]}}, "stable_charges_in_HSE06": [4, 2, 1, 0, -2], "charge_transition_levels": [{"transition": "(+4/+2)", "above_valence_band_eV": {"HSE06": 0.3, "r2SCAN": -0.12, "r2SCAN_in_the_large_cell": -0.11}, "below_conduction_band_in_HSE06_eV": 2.84}, {"transition": "(+2/+1)", "above_valence_band_eV": {"HSE06": 0.36, "r2SCAN": -0.11, "r2SCAN_in_the_large_cell": -0.06}, "below_conduction_band_in_HSE06_eV": 2.78}, {"transition": "(+1/0)", "above_valence_band_eV": {"HSE06": 0.52, "r2SCAN": 0.22, "r2SCAN_in_the_large_cell": 0.22}, "below_conduction_band_in_HSE06_eV": 2.62}, {"transition": "(0/-2)", "above_valence_band_eV": {"HSE06": 2.19, "r2SCAN": 1.74, "r2SCAN_in_the_large_cell": 1.73}, "below_conduction_band_in_HSE06_eV": 0.95}], "levels_of_metastable_charges_between": [{"transition": "(+4/+3)", "above_valence_band_eV": {"HSE06": 0.79, "r2SCAN": 0.34}, "below_conduction_band_in_HSE06_eV": 2.35}, {"transition": "(0/-1)", "above_valence_band_eV": {"HSE06": 2.98, "r2SCAN": 2.39}, "below_conduction_band_in_HSE06_eV": 0.16}, {"transition": "(-1/-2)", "above_valence_band_eV": {"HSE06": 1.4, "r2SCAN": 1.09}, "below_conduction_band_in_HSE06_eV": 1.74}], "parts_alone": {"B_C": {"stable_charges_in_HSE06": [1, 0, -1], "charge_transition_levels": [{"transition": "(+1/0)", "above_valence_band_eV": {"HSE06": 0.09, "r2SCAN": -0.1, "r2SCAN_in_the_large_cell": -0.04}, "below_conduction_band_in_HSE06_eV": 3.05}, {"transition": "(0/-1)", "above_valence_band_eV": {"HSE06": 0.6, "r2SCAN": 0.34, "r2SCAN_in_the_large_cell": 0.31}, "below_conduction_band_in_HSE06_eV": 2.54}]}, "F_i": {"stable_charges_in_HSE06": [1, -1], "charge_transition_levels": [{"transition": "(+1/-1)", "above_valence_band_eV": {"HSE06": 0.94, "r2SCAN": 0.5, "r2SCAN_in_the_large_cell": 0.51}, "below_conduction_band_in_HSE06_eV": 2.2}]}}, "states": [{"method": "HSE06, with r²SCAN's change to the finer mesh in its energy", "charge": 4, "stable_for_fermi_levels_eV": [0.0, 0.3], "net_spin_μB": 0, "structure": "One B lies between the sites, with 3 C at 1.73 to 1.75 Å and 3 Si at 2.20 to 2.21 Å. One F lies 0.75 Å from a 4-fold site of C, with 2 Si at 1.74 to 1.90 Å. Those two atoms are 2.57 Å apart.", "energy_eV": {"HSE06": -709.621}, "of_which_Kumagai_Oba_correction_eV": 2.758, "nearest_atoms": ["B -1.11 0.64 -0.06", "F 1.11 -0.64 0.06", "C -1.09 2.32 0.37", "C -2.57 -0.21 0.37", "Si 2.35 -1.35 1.05", "C -0.96 0.55 -1.79", "Si 0.65 -0.37 -1.76", "Si -1.18 -1.22 1.12", "Si -2.72 1.57 1.12", "Si 0.48 1.63 1.12", "Si -2.64 -0.35 -1.56", "Si -1.01 2.46 -1.56", "C 2.12 -3.03 0.38", "C 3.70 -0.32 0.39"]}, {"method": "HSE06, with r²SCAN's change to the finer mesh in its energy", "charge": 3, "stable_for_fermi_levels_eV": null, "net_spin_μB": 1, "structure": "One B lies between the sites, with 2 C at 1.68 to 1.71 Å and 3 Si at 1.95 to 2.27 Å. One F lies 0.84 Å from a 4-fold site of C, with 2 Si at 1.71 to 1.88 Å. Those two atoms are 2.38 Å apart. Its largest moments, in μB, are 0.31 on B, 0.11 on Si, 0.11 on Si and 0.10 on C.", "energy_eV": {"HSE06": -708.833}, "of_which_Kumagai_Oba_correction_eV": 1.589}, {"method": "HSE06, with r²SCAN's change to the finer mesh in its energy", "charge": 2, "stable_for_fermi_levels_eV": [0.3, 0.36], "net_spin_μB": 0, "structure": "One B lies 0.46 Å from a 4-fold site of C, with 1 F at 1.39 Å and 2 Si at 1.91 Å. One F lies 0.93 Å from a 4-fold site of C, with 1 B at 1.39 Å and 2 Si at 1.86 to 2.22 Å. Those two atoms are 1.39 Å apart.", "energy_eV": {"HSE06": -709.029}, "of_which_Kumagai_Oba_correction_eV": 0.751, "nearest_atoms": ["B -0.52 0.30 0.35", "F 0.52 -0.30 -0.35", "Si 1.74 -1.00 0.86", "Si -0.19 2.10 0.86", "Si -1.93 -0.89 0.86", "Si -0.14 0.08 -2.44", "C 1.41 -2.63 0.14", "C 3.00 0.09 0.14", "C 1.43 1.01 -2.43", "C -0.16 -1.74 -2.44"], "next_state_found": {"method": "HSE06, with r²SCAN's change to the finer mesh in its energy", "higher_by_eV": {"HSE06": 0.29}, "net_spin_μB": 0, "structure": "One B lies 0.50 Å from a 4-fold site of C, with 1 F at 1.41 Å and 2 Si at 1.90 to 1.91 Å. One F lies 0.91 Å from a 4-fold site of C, with 1 B at 1.41 Å and 2 Si at 1.95 to 1.96 Å. Those two atoms are 1.41 Å apart."}}, {"method": "HSE06, with r²SCAN's change to the finer mesh in its energy", "charge": 1, "stable_for_fermi_levels_eV": [0.36, 0.52], "net_spin_μB": 1, "structure": "One B lies 0.41 Å from a 4-fold site of C, with 1 F at 1.43 Å and 3 Si at 1.92 to 2.09 Å. One F lies between the sites, with 1 B at 1.43 Å and 1 Si at 1.68 Å. Those two atoms are 1.43 Å apart. Its largest moments, in μB, are 0.38 on B and 0.15 on Si.", "energy_eV": {"HSE06": -708.668}, "of_which_Kumagai_Oba_correction_eV": 0.212, "nearest_atoms": ["B -0.01 -0.26 0.66", "F 0.01 0.26 -0.66", "Si 0.00 -0.15 -2.29", "Si -1.68 -1.12 1.01", "Si 1.67 -1.12 1.02", "Si 0.00 1.79 1.07", "C 1.61 0.74 -2.40", "C -1.61 0.74 -2.40"], "next_state_found": {"method": "HSE06, with r²SCAN's change to the finer mesh in its energy", "higher_by_eV": {"HSE06": 0.16}, "net_spin_μB": 1, "structure": "One F lies 0.98 Å from a 4-fold site of C, with 1 B at 1.44 Å and 1 Si at 1.63 Å. One B lies 0.47 Å from a 4-fold site of C, with 1 F at 1.44 Å and 3 Si at 1.92 to 2.08 Å. Those two atoms are 1.44 Å apart. Its largest moments, in μB, are 0.38 on B and 0.15 on Si."}}, {"method": "HSE06, with r²SCAN's change to the finer mesh in its energy", "charge": 0, "stable_for_fermi_levels_eV": [0.52, 2.19], "net_spin_μB": 0, "structure": "One B lies 0.43 Å from a 4-fold site of C, with 1 F at 1.47 Å and 3 Si at 1.90 to 1.92 Å. One F lies between the sites, with 1 B at 1.47 Å and 1 Si at 1.63 Å. Those two atoms are 1.47 Å apart.", "energy_eV": {"HSE06": -708.15}, "of_which_Kumagai_Oba_correction_eV": 0, "nearest_atoms": ["B 0.00 -0.22 0.70", "F 0.00 0.22 -0.70", "Si 0.00 -0.19 -2.28", "Si 1.63 -1.16 1.00", "Si -1.62 -1.16 1.00", "Si 0.00 1.66 1.11", "C -1.61 0.70 -2.41", "C 1.61 0.70 -2.40"], "next_state_found": {"method": "HSE06, with r²SCAN's change to the finer mesh in its energy", "higher_by_eV": {"HSE06": 0.12}, "net_spin_μB": 0, "structure": "One F lies between the sites, with 1 B at 1.49 Å and 1 Si at 1.61 Å. One B lies 0.48 Å from a 4-fold site of C, with 1 F at 1.49 Å and 3 Si at 1.90 to 1.91 Å. Those two atoms are 1.49 Å apart."}}, {"method": "HSE06, with r²SCAN's change to the finer mesh in its energy", "charge": -1, "stable_for_fermi_levels_eV": null, "net_spin_μB": 1, "structure": "One B lies on a 4-fold site of C, with 4 Si at 1.91 to 2.03 Å and 1 F at 2.14 Å. One F lies between the sites, with 3 Si at 1.88 to 1.93 Å, 1 B at 2.14 Å and 5 C at 2.28 to 2.35 Å. Those two atoms are 2.14 Å apart. Its largest moments, in μB, are 0.41 on B and 0.11 on F.", "energy_eV": {"HSE06": -705.174}, "of_which_Kumagai_Oba_correction_eV": 0.113}, {"method": "HSE06, with r²SCAN's change to the finer mesh in its energy", "charge": -2, "stable_for_fermi_levels_eV": [2.19, 3.14], "net_spin_μB": 0, "structure": "One F lies between the sites, with 3 Si at 1.85 to 1.89 Å and 6 C at 2.25 to 2.30 Å. One B lies on a 4-fold site of C, with 4 Si at 1.90 to 1.92 Å. Those two atoms are 3.81 Å apart.", "energy_eV": {"HSE06": -703.771}, "of_which_Kumagai_Oba_correction_eV": 0.547, "nearest_atoms": ["F 0.00 1.80 0.64", "B 0.00 -1.80 -0.64", "Si -1.52 2.64 -0.01", "Si 1.52 2.65 -0.01", "Si 0.00 0.02 -0.01", "Si 1.56 -2.69 0.00", "Si -1.55 -2.69 0.00", "Si 0.00 -1.79 -2.54", "C -1.61 2.69 1.94", "C 1.61 2.69 1.93", "C 0.00 -0.06 1.95", "C 0.00 3.63 -0.71", "C 1.62 0.86 -0.69", "C -1.62 0.86 -0.70", "Si 0.00 3.54 2.52", "Si -1.54 0.87 2.52", "Si 1.54 0.88 2.52"], "next_state_found": {"method": "HSE06, with r²SCAN's change to the finer mesh in its energy", "higher_by_eV": {"HSE06": 0.06}, "net_spin_μB": 0, "structure": "One B lies on a 4-fold site of C, with 4 Si at 1.88 to 1.96 Å and 1 F at 2.31 Å. One F lies between the sites, with 3 Si at 1.82 to 1.95 Å, 5 C at 2.26 to 2.31 Å and 1 B at 2.31 Å. Those two atoms are 2.31 Å apart."}}], "search": {"charges_tried": [-4, -3, -2, -1, 0, 1, 2, 3, 4, 5, 6], "r2SCAN_relaxations_in_the_small_cell": 700, "r2SCAN_relaxations_in_the_main_cell": 55, "HSE06_relaxations": 28}, "host_crystal": {"lattice": "relaxed in r²SCAN", "primitive_cell_Å": ["3.0775 0.0000 0.0000", "-1.5388 2.6652 0.0000", "0.0000 0.0000 10.0765"], "atoms_Å": ["Si 0.0000 0.0000 10.0762", "Si 0.0000 0.0000 5.0380", "Si 0.0000 1.7768 2.5194", "Si 1.5388 0.8884 7.5577", "C 0.0000 0.0000 1.8885", "C 0.0000 0.0000 6.9268", "C 0.0000 1.7768 4.4143", "C 1.5388 0.8884 9.4526"], "static_permittivity_in_r2SCAN_xx_yy_zz": [9.7, 9.7, 10.4], "supercells": {"small": {"atoms": 96, "nearest_image_Å": 10.7}, "main": {"atoms": 160, "nearest_image_Å": 12.3, "matrix": [[0, 4, 0], [2, -1, -1], [-5, -2, 0]], "k_point": [0.188, 0.145, 0.25]}, "large": {"atoms": 320, "nearest_image_Å": 15.9}}}, "notes_on_the_results": {"notes_with_values_in_HSE06_unless_they_name_another_method": ["B_C–F_i(+4) has a charge correction of 2.8 eV, so its energy is less sure."]}, "run_times": ["search of many r²SCAN relaxations, four at a time, in the small cell, 15 runs (96 to 97 atoms): 553 to 1,334 s each on 16 vCPUs (AMD EPYC).", "r²SCAN relaxation, in the main cell, 56 runs: 26 to 107 s each on 8 vCPUs (AMD EPYC, Intel Xeon).", "HSE06 band edges, in the primitive cell (8 atoms): 8 s on 32 vCPUs (AMD EPYC).", "r²SCAN band edges, in the primitive cell, 2 runs (8 atoms): 6 to 10 s each on 32 vCPUs (AMD EPYC).", "HSE06 relaxation, in the main cell, 29 runs: 5 to 21 s each on one H100.", "r²SCAN single point, in the main cell on 2×2×2 k-points, 40 runs: 25 to 101 s each on 16 vCPUs (AMD EPYC, Intel Xeon).", "r²SCAN single point, in the main cell, 17 runs: 14 to 61 s each on 8 vCPUs (AMD EPYC, Intel Xeon).", "r²SCAN relaxation, in the large cell: 31 s on 32 vCPUs (AMD EPYC).", "r²SCAN relaxation, in the large cell, 5 runs: 5 to 8 s each on one H100."]}